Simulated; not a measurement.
{"formula": "Ba6SnGe2", "space_group": "Immm", "property": "effective masses", "method": {"name": "r²SCAN without spin–orbit coupling or phonons, as the bare bands' conductivity masses, averaged over each edge's carriers at 300 K", "program": "The DFT code and BoltzTraP2 26.3.1", "known_error": "We have no test on magnets, whose masses depend strongly on the functional."}, "notes": ["A carrier's mass is the harmonic mean over directions.", "The distance to the next band is the least at one k-point, among the states within 0.1 eV of the edge.", "The moments are held in their order, which a real crystal may have lost at 300 K. Another order, even of nearly the same energy, can halve or double a heavy mass.", "Coordinates of k are in the reciprocal axes of the conventional cell.", "The remaining notes are on the crystal's structure and ground state.", "r²SCAN can choose the wrong magnetic order, or give one to a crystal that really has none."], "caution": "Some of these results are doubtful; see the notes after them.", "structure": {"cell": {"a": 10.885, "b": 11.63, "c": 11.988}, "sites": [["Ba", "8l", 0, 0.2019, 0.2266], ["Ba", "8m", 0.3017, 0, 0.329], ["Ba", "8n", 0.2865, 0.1787, 0], ["Sn", "2a", 0, 0, 0], ["Sn", "2c", 0.5, 0.5, 0], ["Ge", "4g", 0, 0.3772, 0], ["Ge", "4j", 0.5, 0, 0.1108]], "relaxed_in": "r²SCAN", "starting_structure": "a calculated one from the Alexandria database"}, "values": {"electron_mass_mₑ": 1.0, "electron_masses_by_direction_mₑ": {"along a": 0.53, "along b": 1.9, "along c": 2.1}, "electron_density_of_states_mass_mₑ": 1.2, "effective_density_of_conduction_states_at_300_K_per_cm3": 3.4e+19, "conduction_bottom_at": "zone-boundary point k = (0.5, 0.5, 0)", "distance_to_the_next_conduction_band_of_its_spin_eV": 0.02, "hole_mass_mₑ": 0.65, "hole_masses_by_direction_mₑ": {"along c": 0.31, "along b": 0.75, "along a": 20}, "hole_density_of_states_mass_mₑ": 1.9, "effective_density_of_valence_states_at_300_K_per_cm3": 6.7e+19, "valence_top_at": "zone-boundary point k = (0.5, 0.5, 0)", "distance_to_the_next_valence_band_of_its_spin_eV": 0.09}, "ground_state": {"method": "r²SCAN", "program": "dft", "energy_above_hull_meV_per_atom": 72, "magnetic_order": "antiferromagnetic"}, "notes_on_the_results": {"notes": ["The gap of these bands, 0.26 eV, is well under HSE06's, 0.47, so their edges may be other states than the real ones, or have other shapes.", "The remaining notes are on the crystal's structure and ground state.", "In r²SCAN, a gap as narrow as this crystal's is often half the real one, or less."]}, "run_times": {"this_property": ["r²SCAN single point with band energies, 6 runs (18 atoms, 72 k-points, spin-polarised): from 57 s (bands at 25 k-points) to 4.8 min (bands at 320 k-points) on 16 vCPUs, summing to 18 min.", "BoltzTraP2, band interpolation and Boltzmann transport (18 atoms, 22 bands, 689 irreducible k-points): 18 s on 4 vCPUs (AMD EPYC).", "Together these used 4.9 vCPU-hours."]}}